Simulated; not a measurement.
{"conductor": "W (bcc)", "boundary": "Σ3 (112)[1-10] symmetric tilt boundary (the coherent twin)", "disorientation_deg": 60.0, "guest": "Al", "series": ["The resistance that guests add to the Σ3 (112)[1-10] symmetric tilt boundary of W (bcc)", "The resistance that Al adds to conductors' grain boundaries"], "method": "Landauer transmission at zero bias between two semi-infinite perfect crystals, from plane-wave PAW DFT in our DFT code, in r²SCAN, PBEsol, LAK (the meta-GGA of Lebeda, Aschebrock and Kümmel) and PBEsol+SOC (with spin–orbit coupling), all on one structure. The junction's potential comes from a slab of 39 atoms, with about 15 Å or more of each crystal, k-points that span 38 Å or more, a Gaussian smearing of 0.1 eV and no search for lower electronic states. Each crystal's potential comes from a bulk run of its own. The plane waves fade out smoothly around 330 eV in r²SCAN, 330 eV in PBEsol, 570 eV in LAK and 330 eV in PBEsol+SOC. The conductance per area, G, is averaged over the electrons' energies at 300 K, with the atoms at rest, and is summed over 2,584 inequivalent k-points in r²SCAN, which the program refined. With G₁ and G₂ the perfect crystals' ballistic conductances, the specific resistance is 1/G − (1/G₁ + 1/G₂)/2, a formula that takes the arriving electrons' directions to be randomised. 1 fΩ m² is 10⁻¹⁵ Ω m². Those sizes and methods are of the cell with 8.13 guests per nm². The clean boundary has the same cutoffs, in its own repeat.", "structure_found_by": "The clean boundary is flat, ordered and at 0 K. 3,727 trials on interatomic potentials, ranked by the learned potential PET-MAD, proposed its forms. r²SCAN relaxed the best in a periodic bicrystal, whose boundaries are about 13 Å apart, and this is the lowest that ended soundly, or the simplest that ties with it. It was then set between two perfect crystals at r²SCAN's lattice, which were held at the offset of that bicrystal's grains, and r²SCAN relaxed the 19 Å between them again, in a slab with about 7 Å or more of each. At 1.36 guests per nm², a learned potential proposed the guest's sites, r²SCAN relaxed 3 of them, and the lowest sound one was taken. Each denser cell starts from that site in a smaller repeat, with no new search, so it needn't be the lowest form at its coverage, and whether it would form wasn't calculated. Every cell was relaxed as a bicrystal with guests at one of its two boundaries, whose grains could part and slide, and then between perfect crystals as the clean one was. The guests are an ordered array, and not a random one. The dilute guest had no moment over 0.1 μB, so no cell has spin.", "tests": "On 15 ordered grain boundaries in 11 conductors, 25 Å of each crystal in the slab changed the resistance by at most 0.5%. Relaxing a region about 10 Å thicker around each of those boundaries changed its resistance by at most 2%. As a second code, SIESTA with TBtrans repeated 200 of our smaller ordered boundaries in PBEsol, on the same structures and by the same formula. Of those, 95 had a guest, and 183 were drawn at random. It gave no result on 2 more. Our DFT code's whole resistance differed from SIESTA's by a median 1.3%, and by at most 20%. In seven null tests, in which the guest was the host's own atom in a shaken supercell, the resistance came within 1.5% of the clean boundary's, and our margin for a real change is twice that. Without the refined run, what the guests add in the main method moved by a median 0.2% of the clean boundary's resistance, and by at most 3%, in 51 cells of 19 cases. A null test at copper's coherent twin was then 3.6% off, so without that run the margin is 7% at a boundary that reflects under a tenth.", "lab_check": "We found no usable measurement of what a known amount of an impurity adds to a boundary's resistance. On elemental metals' clean boundaries this method missed its lab check, as in earlier studies, since real polycrystals resisted up to several times as much.", "the_dilute_site": {"about": "In r²SCAN, PBEsol and RPBE, on r²SCAN's structures, scaled to each method's lattice, at a fixed length and at 0 K. A negative energy favours the boundary over the guest's lowest site in the bulk. In 20 tests, twice the area moved such an energy by about 0.04 eV on average (3 to 6% of the mean size), and by 0.2 eV at most. The lab check above isn't of these energies.", "sort": "in place of W", "distance_from_the_boundary's_plane_A": 1.39, "segregation_energy_eV": {"r²SCAN": -0.19, "PBEsol": -0.12, "RPBE": -0.14}}, "by_coverage": [{"guests_per_nm2": 1.36, "guests'_spacing_along_their_rows_and_between_those_A": [9.0, 8.2], "doubts": ["Some of these results are doubtful; see the notes after them."], "results": {"r²SCAN": {"specific_resistance_fOhm_m2": 1.18, "conductance_per_fOhm_m2": 0.4212, "perfect_crystal's_ballistic_conductance_per_fOhm_m2": 0.838, "percent_of_channels_reflected": 49.8, "program's_estimate_of_the_k_sum's_error_in_the_conductance_percent": 0.8}, "PBEsol": {"specific_resistance_fOhm_m2": 1.11, "conductance_per_fOhm_m2": 0.4555, "perfect_crystal's_ballistic_conductance_per_fOhm_m2": 0.922, "percent_of_channels_reflected": 50.6, "program's_estimate_of_the_k_sum's_error_in_the_conductance_percent": 0.8}, "LAK": {"specific_resistance_fOhm_m2": 1.38, "conductance_per_fOhm_m2": 0.3646, "perfect_crystal's_ballistic_conductance_per_fOhm_m2": 0.732, "percent_of_channels_reflected": 50.2, "program's_estimate_of_the_k_sum's_error_in_the_conductance_percent": 0.8}, "PBEsol+SOC": {"specific_resistance_fOhm_m2": 1.29, "conductance_per_fOhm_m2": 0.3888, "perfect_crystal's_ballistic_conductance_per_fOhm_m2": 0.782, "percent_of_channels_reflected": 50.3, "program's_estimate_of_the_k_sum's_error_in_the_conductance_percent": 0.9}}, "clean_boundary's_specific_resistance_fOhm_m2": {"r²SCAN": 0.996, "PBEsol": 0.964, "LAK": 1.11, "PBEsol+SOC": 1.19}, "added_resistance_fOhm_m2": {"r²SCAN": 0.186, "PBEsol": 0.147, "LAK": 0.27, "PBEsol+SOC": 0.1}, "added_as_percent_of_the_clean": {"r²SCAN": 19, "PBEsol": 15, "LAK": 24, "PBEsol+SOC": 9}, "agreement": "All 4 methods with a value have it raise the resistance, by 9% to 24%.", "in_r²SCAN": {"guest's_neighbours_within_1.25_times_its_shortest_bonds_A": {"W": [2.71, 2.72, 2.73, 2.73, 2.76, 2.8, 2.84, 2.84, 3.07, 3.13, 3.13, 3.13, 3.13]}, "widening_over_the_clean_boundary_A": -0.02, "grains'_slide_from_the_start_A": 0.05, "largest_change_in_a_distance_under_3.5_A_from_the_start_A": 0.01, "guest's_Bader_charge_e": 1.55}, "notes_on_the_results": {"doubts": ["The methods differ by more than twofold on what the guest adds, so its size is unsettled.", "In r²SCAN and PBEsol and LAK and PBEsol+SOC this cell or the clean one lacks the second, refined self-consistent run, so their difference is less sure.", "In the transmission's longer slab r²SCAN leaves a force of 0.13 eV/Å on a relaxed atom."]}}, {"guests_per_nm2": 2.71, "guests'_spacing_along_their_rows_and_between_those_A": [5.3, 7.0], "doubts": ["Some of these results are doubtful; see the notes after them."], "results": {"r²SCAN": {"specific_resistance_fOhm_m2": 1.48, "conductance_per_fOhm_m2": 0.3743, "perfect_crystal's_ballistic_conductance_per_fOhm_m2": 0.837, "percent_of_channels_reflected": 55.3, "program's_estimate_of_the_k_sum's_error_in_the_conductance_percent": 0.7}, "PBEsol": {"specific_resistance_fOhm_m2": 1.34, "conductance_per_fOhm_m2": 0.4123, "perfect_crystal's_ballistic_conductance_per_fOhm_m2": 0.921, "percent_of_channels_reflected": 55.3, "program's_estimate_of_the_k_sum's_error_in_the_conductance_percent": 0.7}, "LAK": {"specific_resistance_fOhm_m2": 1.82, "conductance_per_fOhm_m2": 0.3142, "perfect_crystal's_ballistic_conductance_per_fOhm_m2": 0.732, "percent_of_channels_reflected": 57.1, "program's_estimate_of_the_k_sum's_error_in_the_conductance_percent": 0.7}, "PBEsol+SOC": {"specific_resistance_fOhm_m2": 1.59, "conductance_per_fOhm_m2": 0.3484, "perfect_crystal's_ballistic_conductance_per_fOhm_m2": 0.782, "percent_of_channels_reflected": 55.4, "program's_estimate_of_the_k_sum's_error_in_the_conductance_percent": 0.8}}, "clean_boundary's_specific_resistance_fOhm_m2": {"r²SCAN": 0.996, "PBEsol": 0.964, "LAK": 1.11, "PBEsol+SOC": 1.19}, "added_resistance_fOhm_m2": {"r²SCAN": 0.481, "PBEsol": 0.377, "LAK": 0.71, "PBEsol+SOC": 0.4}, "added_as_percent_of_the_clean": {"r²SCAN": 48, "PBEsol": 39, "LAK": 64, "PBEsol+SOC": 34}, "agreement": "All 4 methods with a value have it raise the resistance, by 34% to 64%.", "in_r²SCAN": {"guest's_neighbours_within_1.25_times_its_shortest_bonds_A": {"W": [2.71, 2.73, 2.73, 2.74, 2.76, 2.8, 2.84, 2.86, 3.06, 3.1, 3.11, 3.13, 3.13]}, "widening_over_the_clean_boundary_A": -0.04, "grains'_slide_from_the_start_A": 0.11, "largest_change_in_a_distance_under_3.5_A_from_the_start_A": 0.15, "guest's_Bader_charge_e": 1.54}, "notes_on_the_results": {"doubts": ["In r²SCAN and PBEsol and LAK and PBEsol+SOC this cell or the clean one lacks the second, refined self-consistent run, so their difference is less sure.", "In the transmission's longer slab r²SCAN leaves a force of 0.12 eV/Å on a relaxed atom."]}}, {"guests_per_nm2": 8.13, "guests'_spacing_along_their_rows_and_between_those_A": [2.7, 4.5], "doubts": ["Some of these results are doubtful; see the notes after them."], "results": {"r²SCAN": {"specific_resistance_fOhm_m2": 1.79, "conductance_per_fOhm_m2": 0.3347, "perfect_crystal's_ballistic_conductance_per_fOhm_m2": 0.838, "percent_of_channels_reflected": 60.1, "program's_estimate_of_the_k_sum's_error_in_the_conductance_percent": 0.7}, "PBEsol": {"specific_resistance_fOhm_m2": 1.61, "conductance_per_fOhm_m2": 0.3714, "perfect_crystal's_ballistic_conductance_per_fOhm_m2": 0.921, "percent_of_channels_reflected": 59.7, "program's_estimate_of_the_k_sum's_error_in_the_conductance_percent": 0.7}, "LAK": {"specific_resistance_fOhm_m2": 2.19, "conductance_per_fOhm_m2": 0.281, "perfect_crystal's_ballistic_conductance_per_fOhm_m2": 0.733, "percent_of_channels_reflected": 61.6, "program's_estimate_of_the_k_sum's_error_in_the_conductance_percent": 0.7}, "PBEsol+SOC": {"specific_resistance_fOhm_m2": 1.87, "conductance_per_fOhm_m2": 0.3171, "perfect_crystal's_ballistic_conductance_per_fOhm_m2": 0.782, "percent_of_channels_reflected": 59.4, "program's_estimate_of_the_k_sum's_error_in_the_conductance_percent": 0.7}}, "clean_boundary's_specific_resistance_fOhm_m2": {"r²SCAN": 0.996, "PBEsol": 0.964, "LAK": 1.11, "PBEsol+SOC": 1.19}, "added_resistance_fOhm_m2": {"r²SCAN": 0.799, "PBEsol": 0.643, "LAK": 1.09, "PBEsol+SOC": 0.69}, "added_as_percent_of_the_clean": {"r²SCAN": 80, "PBEsol": 67, "LAK": 98, "PBEsol+SOC": 58}, "agreement": "All 4 methods with a value have it raise the resistance, by 58% to 98%.", "in_r²SCAN": {"guest's_neighbours_within_1.25_times_its_shortest_bonds_A": {"W": [2.67, 2.7, 2.7, 2.77, 2.85, 2.85, 3.01, 3.03, 3.03, 3.24, 3.24], "Al": [2.74, 2.74]}, "widening_over_the_clean_boundary_A": -0.1, "grains'_slide_from_the_start_A": 0.13, "largest_change_in_a_distance_under_3.5_A_from_the_start_A": 0.13, "guest's_Bader_charge_e": 1.47}, "notes_on_the_results": {"doubts": ["In r²SCAN and PBEsol and LAK and PBEsol+SOC this cell or the clean one lacks the second, refined self-consistent run, so their difference is less sure.", "In the transmission's longer slab r²SCAN leaves a force of 0.11 eV/Å on a relaxed atom."]}}], "the_boundary": {"about": "In r²SCAN, for the clean boundary in the periodic bicrystal. A bond joins atoms within 3.83 Å. An atom is disturbed if its neighbours lie, as a root mean square, over a tenth of the shortest bond from their places in either grain.", "lattice_constants_A": [3.169, 3.169, 3.169], "energy_J_m2": 0.831, "excess_volume_A3_per_A2": 0.09, "repeat's_area_A2": 12.3, "the_boundary's_plane_is": "a mirror", "disturbed_atoms_per_nm2": 24.4, "net_bonds_missing_per_nm2": 8.1, "shortest_distances_A": {"bicrystal": {"W–W": 2.72}, "bulk": {"W–W": 2.74}}}, "structure_at_8.13_guests_per_nm2": {"guest's_place_among_the_atoms_between_counted_from_0": 6, "repeat_in_the_plane_A": [[4.4816, 0.0, 0.0], [0.0, 2.7444, 0.0]], "lower_crystal": {"fills_the_heights_below_A": 3.286, "vectors_A": [[0.0, 2.7444, 0.0], [-4.4816, 0.0, 0.0], [2.2408, -0.9148, 1.2937]], "atoms_A": [["W", 2.241, 1.313, 6.52]]}, "atoms_between_A": [["W", 2.241, 0.402, 3.938], ["W", 0.0, 2.237, 5.225], ["W", 2.241, 1.312, 6.529], ["W", 0.0, 0.407, 7.789], ["W", 2.241, 2.217, 9.115], ["W", 0.0, 1.371, 10.37], ["Al", 2.241, 0.586, 11.649], ["W", 0.0, 2.145, 12.956], ["W", 2.241, 0.275, 14.301], ["W", 0.0, 1.203, 15.587], ["W", 2.241, 2.114, 16.86], ["W", 0.0, 0.29, 18.159], ["W", 2.241, 1.192, 19.454], ["W", 0.0, 2.108, 20.752], ["W", 2.241, 0.283, 22.04]], "upper_crystal": {"fills_the_heights_above_A": 22.685, "vectors_A": [[0.0, -2.7444, 0.0], [4.4816, 0.0, 0.0], [-2.2408, 0.9148, 1.2937]], "atoms_A": [["W", 2.241, 1.193, 19.451]]}}, "run_times": ["r²SCAN relaxation between two leads, in our DFT code, 2 runs (25 atoms): 31 to 105 s each on 16 vCPUs (AMD EPYC, Intel Xeon 6975P-C).", "r²SCAN relaxation of a bicrystal and its third vector, in our DFT code (120 atoms): 14 s on one H100.", "r²SCAN relaxation of a bicrystal and its third vector, in our DFT code (120 atoms): 101 s on 32 vCPUs (Intel Xeon).", "r²SCAN relaxation between two leads, in our DFT code (150 atoms): 20 s on one H100.", "r²SCAN transmission in our DFT code, 2 runs (117 to 234 atoms): 165 to 417 s each on one H100.", "PBEsol transmission in our DFT code, 2 runs (117 to 234 atoms): 122 to 355 s each on one H100.", "LAK transmission in our DFT code, 2 runs (117 to 234 atoms): 224 to 590 s each on one H100.", "PBEsol+SOC transmission in our DFT code, 4 runs (39 to 234 atoms): 74 to 2,423 s each on one H100.", "r²SCAN transmission in our DFT code, 2 runs (39 atoms): 390 to 909 s each on 16 vCPUs (AMD EPYC 9755, Intel Xeon 6975P-C).", "PBEsol transmission in our DFT code, 2 runs (39 atoms): 310 to 884 s each on 16 vCPUs (Intel Xeon 6975P-C).", "LAK transmission in our DFT code, 2 runs (39 atoms): 623 to 1,605 s each on 16 vCPUs (AMD EPYC 9755).", "r²SCAN relaxation of a bicrystal and its third vector, in our DFT code, 4 runs (20 to 60 atoms): 28 to 172 s each on 16 vCPUs (AMD EPYC).", "r²SCAN relaxation between two leads, in our DFT code (75 atoms): 119 s on 32 vCPUs (AMD EPYC 9755)."]}